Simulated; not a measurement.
{"formula": "Fe2InSnO6", "space_group": "P1", "property": "magnetic ground state among collinear orders", "method": {"name": "r²SCAN+U (U = 2.5 eV on Fe)", "program": "dft", "known_error": "On oxides and halides with a U in our tests, it told rightly whether a magnet has a net moment or is an antiferromagnet in 158 of 184, missed measured ordered moments by 0.3 μB on average, and gave an order to 10 of 11 that really have none. Its competing phases and elements may have used one too. Put on one zero, their energies agreed within 0.13 meV per atom in nine of ten, but about one magnetic run in fifty ended in another state."}, "notes": ["The moments are spins alone, and a site's is that within a sphere whose radius is about 0.4 of its atom's shortest bond.", "A label such as Fe1 counts that element's sites, in the structure's order.", "The values with spin–orbit coupling rest on a further run, with no atom moved and the spins started along c. All the others leave it out.", "In our tests on oxides, the gap in r²SCAN with a U missed measured ones by 0.5 eV on average, and was about as often too wide as too narrow.", "With a U, an order of the d orbitals can distort a crystal far more than it really does."], "caution": "Some of these results are doubtful; see the notes after them.", "values": {"magnetic_order": "ferrimagnetic", "kind_of_order_is_decided_in_this_method": true, "net_moment_μB_per_formula_unit": 1.0, "magnetisation_T": 0.1, "site_moments_μB": {"Fe1": 3.95, "Fe2": -3.35, "O1": 0.03, "O6": 0.05, "O3": 0.06, "O2": 0.09, "O4": 0.09, "O5": 0.08}, "with_spin_orbit": {"sizes_of_spin_moments_μB": {"Fe": {"from": 3.35, "to": 3.95}}, "net_spin_moment_μB_per_formula_unit": 1.0}, "without_it_on_the_same_k_points": {"sizes_of_spin_moments_μB": {"Fe": {"from": 3.35, "to": 3.95}}, "net_spin_moment_μB_per_formula_unit": 1.0}, "list_of_orders": [{"order": "the ground state's order (spins opposed in all of the Fe1–Fe2 pairs at 3.81 Å, all at 3.82 Å, all at 3.84 Å and all at 3.90 Å)", "energy_meV_per_magnetic_atom": -62}, {"order": "spins opposed in all of the Fe1–Fe2 pairs at 3.81 Å, all at 3.82 Å, none at 3.84 Å and all at 3.90 Å", "energy_meV_per_magnetic_atom": -48}, {"order": "spins opposed in all of the Fe1–Fe2 pairs at 3.81 Å, none at 3.82 Å, all at 3.84 Å and none at 3.90 Å", "energy_meV_per_magnetic_atom": -42}, {"order": "spins opposed in none of the Fe1–Fe2 pairs at 3.81 Å, all at 3.82 Å, all at 3.84 Å and all at 3.90 Å", "energy_meV_per_magnetic_atom": -39}, {"order": "parallel spins", "energy_meV_per_magnetic_atom": 0}]}, "structure": {"cell": {"a": 5.291, "b": 5.331, "c": 5.586, "alpha": 90.84, "beta": 117.63, "gamma": 119.67}, "sites": [["Fe", "1a", 0, 0, 0], ["Fe", "1a", 0.0014, 0.5036, 0.4954], ["In", "1a", 0.4243, 0.712, 0.1377], ["Sn", "1a", 0.4175, 0.2081, 0.626], ["O", "1a", 0.202, 0.3926, 0.3199], ["O", "1a", 0.205, 0.2849, 0.8199], ["O", "1a", 0.4964, 0.1129, 0.3108], ["O", "1a", 0.5332, 0.9223, 0.8168], ["O", "1a", 0.8987, 0.6107, 0.8103], ["O", "1a", 0.9258, 0.8167, 0.3143]], "relaxed_in": "r²SCAN+U (U = 2.5 eV on Fe)", "starting_structure": "a calculated one from the Alexandria database"}, "ground_state": {"method": "r²SCAN+U", "program": "dft", "energy_above_hull_meV_per_atom": 39}, "notes_on_the_results": {"notes": ["By their coarse meshes of k-points, the list's energies can be several meV off.", "The crystal's relaxation began in space group R3 with 10 atoms in the primitive cell, and didn't keep that symmetry.", "The lowest calculated mixture of competing phases rests on the fitted energy of Fe, with which that metal's compounds are usually off by 0.1 eV for each of its atoms, and seldom by over 0.3. Alloys and other metal-rich compounds of Fe are left out in r²SCAN+U, and one of them might lower the mixture.", "Spins are opposed in all of the Fe1–Fe2 pairs at 3.82 Å and in all at 3.86 Å.", "This is the lowest state found from 17 collinear starts. The list's distances and energies, per Fe, are from rougher runs with fewer k-points, on the structure relaxed from parallel spins. With the two compared states relaxed and with the full k-points, this state lies 71 meV per Fe below parallel spins. The list leaves out further states, from −38 up.", "The electrons with a U may settle in several states, and this is the lowest that a search found in this cell. The orbitals with a U have less symmetry than the starting structure, and the atoms were free to follow."]}}